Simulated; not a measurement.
{"material": "amorphous SiO₂/largely crystalline HfO₂ with an oxide layer of 50% La and 50% Tm", "family": "dipole layers between amorphous silica and largely crystalline hafnia", "design": {"dopant": "La", "codopant": "Tm", "share": 50}, "added_cations_1e14_per_cm2": {"La": 3.63, "Tm": 3.63}, "method": "Learned potentials made this structure. NEP89 quenched the two films, and PET-MAD relaxed them, and then, with every mass set to 25 u, melted the middle of the stack at 5000 K, held it at 3200 K for 4.5 ps, cooled it to 1400 K in 9 ps and then to 100 K, and relaxed it. r²SCAN in our DFT code at 500 eV (PAW, Γ point, dipole correction) then relaxed it for up to 12 steps, towards 0.12 eV/Å. Atoms tagged 0 stayed where the potentials put them, and those tagged 2 moved as one body. The undoped stacks' and crystalline oxides' values were calculated beforehand in our DFT code, with the same PAW files. A threshold shift is the vacuum step of a blank, which is the same stack with a layer of HfO₂, less this stack's. The learned potential is poor for open 4f shells, so it melted Lu in place of Tm, and only the DFT relaxation tells the two apart. There Tm is trivalent, with its 4f electrons held in the core, so their levels are left out of the gap.", "check_against_measurements": "This method missed its check: for six elements, differences between mean shifts were 0.32 V off, where 0.25 was allowed and predicting no change gives 0.44. That supports a large change's direction, and not its size. The other quantities are unchecked. No measured shift was compared for Tm.", "limits": "There is no silicon channel, gate metal or fixed charge, and the layer was put at the interface by hand. The potentials have no explicit long-range electrostatics. PET-MAD's energies favour large dipoles more than r²SCAN's do, so it probably exaggerates differences between layers. The slab's free faces can set its gap. The melt's height is fixed by an assumed volume for each oxide, which the added thickness mostly repeats.", "note": "This is one small glass. Its step scatters from glass to glass by 0.6 to 1.2 V, depending on the layer, so only the mean of many is a prediction. A state's shares are as our DFT code divides it among the atoms, and another division would give other shares.", "caution": "Some of these results are doubtful; see the notes after them.", "zero_of_the_shifts": "The blank only adds HfO₂ to HfO₂, which should shift nothing, yet its vacuum step lies 0.26 ± 0.05 V from that of the stack with no layer, for an unknown cause. So the zero of these shifts is unsure by about that much, and those from the blank were mostly more negative than the measured ones.", "threshold_shift_of_all_cells_V": {"mean": -0.441, "standard_error": 0.075, "cells": 128, "mean_from_the_stack_with_no_layer": -0.177}, "r2SCAN": {"vacuum_step_hafnia_less_silica_eV": -1.152, "slab_gap_eV": 4.225, "highest_filled_state_shares": {"Si": 0.01, "O": 0.94, "Hf": 0.04, "La": 0.01, "Tm": 0.01}, "lowest_empty_state_shares": {"Si": 0.01, "O": 0.38, "Hf": 0.2, "La": 0.39, "Tm": 0.02}, "threshold_shift_V": -0.714, "largest_force_left_eV_per_angstrom": 0.821, "dopants": {"La": {"effective_coordination_number": 5.32, "oxygen_bond_angstrom": 2.415, "share_of_its_oxygens_on_Si": 0.62, "share_of_its_oxygens_on_Hf": 0.46}, "Tm": {"effective_coordination_number": 5.1, "oxygen_bond_angstrom": 2.236, "share_of_its_oxygens_on_Si": 0.59, "share_of_its_oxygens_on_Hf": 0.35}}, "Si_O_Si_bridges": 39, "oxygens_on_one_Si": 18, "O_O_bonds": 0}, "structure_from_the_learned_potentials": {"cell_angstrom": [10.5, 10.5, 29.0], "elements": "Si O O O O Si O Si O O O O O O O O Si O O O O Si Si O Si Si Si Si O O O O O O O O O Si O O O Si Si O O O Si O Si Si Si Si O O Si O O O O O O O Si Si O O Si Si O Si O O O O O O O Hf O O O O O O Hf Hf Hf Hf Hf Hf Hf O O Hf Hf Hf Hf Hf Hf Hf Hf Hf Hf O O O O O Hf O O O Hf O O Hf O O O O O O O O O O O O O Hf O O Hf O O O O O Hf O O O O O La Tm O La O O O O La Tm O O O Tm O O O Tm O La", "tags": "00000110011001011111111110001000100000011011111001110100100101001111111022111212111212111222212111111221221221112122111222122212221122221112211211111111111111111111", "positions_angstrom": [[9.438, 1.567, 7.177], [3.667, 6.087, 7.337], [10.252, 8.343, 5.557], [7.912, 2.169, 7.33], [0.241, 3.894, 8.458], [0.822, 9.415, 10.614], [6.234, 3.138, 16.049], [0.986, 3.529, 7.085], [6.335, 0.138, 7.092], [8.053, 4.057, 9.298], [2.762, 3.924, 11.894], [3.45, 8.221, 8.86], [4.907, 9.695, 5.2], [6.29, 3.164, 11.316], [9.073, 8.654, 8.056], [0.355, 3.824, 13.135], [9.585, 4.726, 12.529], [5.827, 8.608, 11.256], [9.894, 4.81, 10.936], [3.181, 6.966, 12.716], [8.879, 2.432, 16.405], [6.345, 7.193, 10.667], [5.72, 9.311, 12.706], [1.797, 9.011, 11.78], [9.559, 4.713, 9.331], [6.342, 1.71, 7.447], [2.511, 9.424, 8.27], [1.383, 8.343, 5.76], [10.191, 0.016, 10.935], [2.467, 2.821, 7.207], [5.47, 8.047, 7.14], [5.261, 2.635, 6.631], [8.523, 1.917, 10.554], [9.355, 0.16, 6.396], [1.267, 4.969, 6.411], [10.402, 2.577, 6.321], [9.43, 6.233, 8.797], [3.481, 10.419, 5.612], [10.253, 1.352, 8.571], [1.754, 10.128, 9.474], [5.441, 6.666, 9.39], [2.72, 5.62, 6.09], [1.529, 2.985, 12.228], [6.361, 8.251, 13.87], [6.193, 2.036, 9.038], [6.227, 6.106, 11.875], [2.884, 1.829, 14.687], [7.583, 8.795, 5.811], [6.082, 9.27, 6.276], [7.225, 2.828, 10.046], [2.831, 8.516, 12.918], [9.188, 7.697, 9.337], [2.229, 6.995, 5.326], [0.704, 2.355, 10.958], [9.071, 9.065, 6.468], [2.196, 9.582, 5.041], [8.285, 4.901, 15.752], [1.453, 8.596, 7.366], [3.56, 4.339, 5.424], [7.862, 7.576, 10.238], [3.37, 10.364, 7.252], [0.002, 8.103, 10.176], [4.518, 7.212, 8.149], [3.714, 2.834, 6.11], [8.227, 7.958, 15.617], [5.64, 7.885, 16.446], [6.7, 8.59, 15.476], [7.712, 3.615, 16.537], [2.006, 1.818, 13.3], [10.049, 1.459, 10.216], [4.137, 9.458, 12.946], [3.457, 1.497, 5.181], [0.269, 9.767, 21.932], [3.774, 1.993, 22.14], [4.03, 2.967, 14.591], [7.504, 8.793, 18.286], [3.698, 8.227, 18.56], [7.272, 0.52, 23.521], [5.58, 3.405, 20.246], [7.268, 9.766, 21.934], [3.643, 3.137, 17.927], [0.16, 0.855, 18.167], [2.077, 3.306, 20.193], [5.52, 6.927, 23.952], [7.179, 4.789, 19.885], [3.772, 0.519, 23.52], [5.557, 7.318, 18.441], [7.178, 10.092, 19.819], [1.751, 7.432, 18.494], [2.02, 8.358, 22.417], [9.021, 3.111, 22.436], [9.019, 4.485, 23.906], [2.022, 1.67, 23.956], [8.955, 7.294, 18.834], [5.521, 8.357, 22.416], [9.081, 2.138, 18.677], [1.985, 1.994, 18.525], [3.686, 9.857, 19.771], [4.191, 4.541, 16.033], [3.947, 4.524, 19.624], [0.197, 10.044, 19.88], [7.27, 5.777, 23.531], [3.77, 5.778, 23.53], [5.618, 8.614, 20.227], [9.02, 6.926, 23.952], [5.519, 9.732, 23.883], [5.339, 0.478, 19.411], [2.018, 4.485, 23.905], [5.522, 3.109, 22.437], [1.838, 7.88, 16.611], [6.428, 0.231, 12.835], [1.986, 0.649, 20.069], [0.27, 5.776, 23.53], [9.056, 5.842, 20.218], [3.768, 4.517, 21.951], [0.271, 0.52, 23.52], [9.003, 8.616, 20.368], [5.436, 5.912, 20.039], [10.443, 8.729, 18.292], [0.269, 4.518, 21.95], [5.52, 4.485, 23.905], [7.271, 4.519, 21.95], [1.812, 8.602, 20.222], [0.271, 1.995, 22.141], [9.023, 9.73, 23.884], [2.019, 6.926, 23.95], [1.765, 1.988, 15.928], [3.771, 7.241, 22.135], [0.27, 7.24, 22.133], [9.021, 8.356, 22.417], [10.425, 9.783, 15.554], [9.097, 3.356, 20.292], [2.022, 3.109, 22.436], [9.022, 1.669, 23.958], [7.27, 7.24, 22.134], [7.272, 1.995, 22.142], [7.311, 6.232, 18.371], [0.352, 3.403, 18.223], [0.337, 4.749, 19.802], [5.523, 1.67, 23.959], [2.022, 9.732, 23.885], [7.663, 3.68, 18.185], [0.068, 6.138, 18.182], [3.766, 9.766, 21.932], [5.298, 1.114, 17.116], [4.255, 5.284, 12.524], [9.529, 6.171, 13.295], [6.424, 2.351, 13.377], [6.852, 10.19, 15.747], [2.328, 4.955, 15.692], [2.186, 5.756, 19.595], [8.189, 4.07, 13.064], [0.16, 7.616, 14.964], [2.001, 9.964, 16.098], [3.109, 0.31, 17.886], [5.3, 5.267, 14.446], [3.679, 0.506, 15.159], [7.349, 5.976, 13.985], [7.567, 0.884, 18.132], [4.493, 5.587, 17.759], [8.996, 0.667, 20.149], [8.779, 10.054, 16.778], [2.003, 8.79, 14.259], [0.336, 3.868, 15.778]]}, "structure_after_r2SCAN": {"cell_angstrom": [10.5, 10.5, 29.0], "elements": "Si O O O O Si O Si O O O O O O O O Si O O O O Si Si O Si Si Si Si O O O O O O O O O Si O O O Si Si O O O Si O Si Si Si Si O O Si O O O O O O O Si Si O O Si Si O Si O O O O O O O Hf O O O O O O Hf Hf Hf Hf Hf Hf Hf O O Hf Hf Hf Hf Hf Hf Hf Hf Hf Hf O O O O O Hf O O O Hf O O Hf O O O O O O O O O O O O O Hf O O Hf O O O O O Hf O O O O O La Tm O La O O O O La Tm O O O Tm O O O Tm O La", "tags": "00000110011001011111111110001000100000011011111001110100100101001111111022111212111212111222212111111221221221112122111222122212221122221112211211111111111111111111", "positions_angstrom": [[9.438, 1.567, 7.177], [3.667, 6.087, 7.337], [10.252, 8.343, 5.557], [7.912, 2.169, 7.33], [0.241, 3.894, 8.458], [0.767, 9.461, 10.603], [6.36, 3.341, 15.701], [0.986, 3.529, 7.085], [6.335, 0.138, 7.092], [8.026, 4.111, 9.191], [2.689, 4.063, 11.732], [3.45, 8.221, 8.86], [4.907, 9.695, 5.2], [6.204, 3.444, 11.181], [9.073, 8.654, 8.056], [0.342, 3.796, 13.032], [9.602, 4.718, 12.424], [5.805, 8.766, 10.82], [9.914, 4.784, 10.852], [3.506, 7.215, 11.989], [8.996, 2.619, 16.017], [6.407, 7.308, 10.529], [5.62, 9.648, 12.162], [1.526, 9.051, 11.958], [9.546, 4.711, 9.277], [6.342, 1.71, 7.447], [2.511, 9.424, 8.27], [1.383, 8.343, 5.76], [10.092, 0.026, 10.877], [2.467, 2.821, 7.207], [5.47, 8.047, 7.14], [5.261, 2.635, 6.631], [8.483, 2.037, 10.534], [9.355, 0.16, 6.396], [1.267, 4.969, 6.411], [10.402, 2.577, 6.321], [9.43, 6.233, 8.797], [3.481, 10.419, 5.612], [10.253, 1.352, 8.571], [1.795, 10.112, 9.525], [5.499, 6.628, 9.319], [2.72, 5.62, 6.09], [1.537, 3.037, 12.094], [6.074, 8.678, 13.442], [6.178, 2.062, 9.026], [6.365, 6.298, 11.775], [2.965, 1.963, 14.471], [7.583, 8.795, 5.811], [6.082, 9.27, 6.276], [7.175, 2.939, 9.992], [3.032, 8.661, 12.528], [9.243, 7.699, 9.316], [2.229, 6.995, 5.326], [0.703, 2.339, 10.876], [9.071, 9.065, 6.468], [2.196, 9.582, 5.041], [8.389, 5.155, 15.544], [1.453, 8.596, 7.366], [3.56, 4.339, 5.424], [7.957, 7.669, 10.252], [3.37, 10.364, 7.252], [0.065, 8.098, 10.141], [4.518, 7.212, 8.149], [3.714, 2.834, 6.11], [8.18, 8.212, 14.871], [5.763, 8.269, 16.051], [6.703, 8.963, 14.933], [7.838, 3.792, 16.192], [2.08, 1.865, 13.104], [9.988, 1.501, 10.198], [4.012, 9.912, 12.182], [3.457, 1.497, 5.181], [0.383, 9.846, 21.47], [3.887, 2.072, 21.678], [4.167, 3.05, 14.28], [7.84, 9.027, 17.722], [3.709, 8.454, 17.943], [7.386, 0.6, 23.058], [5.684, 3.532, 19.795], [7.382, 9.846, 21.471], [3.786, 3.302, 17.522], [0.222, 0.95, 17.726], [2.197, 3.402, 19.744], [5.634, 7.007, 23.489], [7.236, 4.977, 19.46], [3.885, 0.598, 23.057], [5.566, 7.455, 17.948], [7.338, 10.173, 19.33], [1.843, 7.48, 18.01], [2.134, 8.437, 21.954], [9.135, 3.19, 21.974], [9.133, 4.564, 23.443], [2.136, 1.75, 23.494], [9.077, 7.411, 18.332], [5.635, 8.437, 21.954], [9.182, 2.252, 18.293], [2.082, 2.123, 18.038], [3.76, 9.989, 19.314], [4.284, 4.677, 15.638], [4.016, 4.632, 19.219], [0.324, 10.133, 19.429], [7.384, 5.856, 23.068], [3.884, 5.857, 23.068], [5.734, 8.678, 19.686], [9.134, 7.006, 23.489], [5.633, 9.811, 23.421], [5.463, 0.563, 19.032], [2.132, 4.564, 23.443], [5.635, 3.188, 21.975], [1.72, 7.75, 16.097], [6.428, 0.505, 12.235], [2.071, 0.755, 19.61], [0.384, 5.856, 23.067], [9.128, 5.971, 19.75], [3.882, 4.596, 21.489], [0.385, 0.6, 23.057], [9.103, 8.696, 19.898], [5.484, 6.041, 19.585], [10.664, 8.806, 17.874], [0.383, 4.598, 21.487], [5.634, 4.565, 23.442], [7.385, 4.598, 21.488], [1.964, 8.682, 19.779], [0.385, 2.075, 21.678], [9.137, 9.809, 23.422], [2.133, 7.006, 23.487], [1.925, 2.278, 15.727], [3.884, 7.32, 21.672], [0.383, 7.32, 21.67], [9.135, 8.435, 21.954], [10.723, 9.953, 15.121], [9.237, 3.467, 19.883], [2.136, 3.189, 21.974], [9.135, 1.749, 23.496], [7.384, 7.319, 21.671], [7.386, 2.074, 21.68], [7.351, 6.448, 17.941], [0.44, 3.502, 17.842], [0.409, 4.857, 19.387], [5.637, 1.749, 23.496], [2.135, 9.811, 23.422], [7.766, 3.832, 17.831], [0.152, 6.162, 17.729], [3.88, 9.845, 21.469], [5.413, 1.344, 16.8], [4.373, 5.339, 12.167], [9.664, 6.165, 13.167], [6.498, 2.448, 13.225], [6.988, 10.546, 15.23], [2.492, 5.129, 15.125], [2.26, 5.86, 19.182], [8.185, 4.16, 12.95], [0.333, 7.952, 14.223], [2.291, 9.843, 15.788], [3.261, 0.484, 17.494], [5.374, 5.444, 14.124], [3.785, 0.632, 14.87], [7.427, 6.215, 13.796], [7.651, 1.056, 17.72], [4.477, 5.811, 17.326], [9.109, 0.76, 19.728], [8.964, 10.347, 16.252], [2.637, 8.612, 14.068], [0.427, 4.318, 15.582]]}, "notes_on_the_results": {"known_limit": "Where our DFT code holds a lanthanide's 4f shell in the core, it uses pslibrary's PAW files with an added f projector. That projector was set by agreement with VASP, so a repeat in VASP isn't wholly independent. "}, "run_times": ["melt and quench of 2 cells with the learned potential PET-MAD, 64 runs (164 atoms): 2,121 to 5,505 s each on 4 vCPUs (AMD EPYC, Intel Xeon).", "r²SCAN relaxation in our DFT code, 128 runs (164 atoms): 119 to 1,366 s each on 16 vCPUs (AMD EPYC, Intel Xeon).", "HSE06 single point in our DFT code, 4 runs (164 atoms): 464 to 1,400 s each on 16 vCPUs (AMD EPYC, Intel Xeon)."]}